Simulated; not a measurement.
{"formula": "LiCrV(P2O7)2", "space_group": "P1", "property": "orbital make-up of the electronic states", "method": {"name": "r²SCAN+U (U = 1 eV on Cr and 1 eV on V), with Löwdin's projections of the states", "program": "our DFT code", "known_error": "In our tests on eleven compounds of Cr to Ni, VASP's U, which acts on other orbitals than our DFT code's, gave the d states 1 to 9 points more of the valence edge, in one made the lowest empty state another band's, and moved the d states' centre up by up to 0.4 eV and the anion's p down by up to 0.6 in the five where those were compared, while another choice of orbitals often changes a share by 10 to 60% of itself."}, "notes": ["Our DFT code projects the states on free atoms' orbitals, made orthogonal by Löwdin's method, and our own script averages over energy, so counts and shares are approximate.", "A shell's centre is the mean energy of the middle 80% of its filled states, over all its element's atoms, and its marks are the means around their 10% and 90% points. Its count includes its share of the bonds, so a formally empty shell has one too.", "What a shell has below the lowest energy that is counted, as in the 2s bands of N, O and F, is left out, so its count can be short.", "Energies are from the valence-band top, and states are counted down to −12 eV. A shell may have gaps between its marks, so its centre is a mean and needn't be a level. Weight in a distant band can pull a mark far out, and the centre too.", "The U lowers the filled states of the shell that it acts on and raises the empty ones, so these figures depend on its size.", "The shares of the highest filled and the lowest empty state are means over any states that are degenerate with them. Those within 0.3 eV can differ, since a flatter band nearby can outweigh that state.", "The rest of the states lies in shells that aren't named, such as most elements' outer s, or in no orbital, as between the atoms. Most metals' empty p shells aren't projected on, so their neighbours' counts and shares take in part of that weight.", "The remaining notes are on the crystal's structure and ground state.", "In our tests on oxides, the gap in r²SCAN with a U missed measured ones by 0.5 eV on average, and was about as often too wide as too narrow.", "r²SCAN+U can choose the wrong magnetic order, or give one to a crystal that really has none."], "caution": "The crystal's structure or ground state is in some doubt; see the notes after the results.", "structure": {"cell": {"a": 4.796, "b": 6.908, "c": 7.968, "alpha": 90.25, "beta": 90.79, "gamma": 107.3}, "sites": [["Li", "1a", -0.0028, 0.0032, -0.0034], ["Cr", "1a", 0.053, 0.0565, 0.3641], ["V", "1a", 0.6218, 0.6003, 0.8552], ["P", "1a", 0.0706, 0.4243, 0.0839], ["P", "1a", 0.233, 0.8495, 0.6778], ["P", "1a", 0.4408, 0.8143, 0.1847], ["P", "1a", 0.628, 0.2367, 0.5843], ["O", "1a", 0.001, 0.8141, 0.8134], ["O", "1a", 0.114, 0.8408, 0.5028], ["O", "1a", 0.2263, 0.9377, 0.1745], ["O", "1a", 0.2562, 0.5824, 0.2175], ["O", "1a", 0.2616, 0.4111, 0.9342], ["O", "1a", 0.4182, 0.7038, 0.6987], ["O", "1a", 0.4389, 0.2371, 0.4319], ["O", "1a", 0.4425, 0.071, 0.7182], ["O", "1a", 0.5833, 0.8145, 0.0127], ["O", "1a", 0.6613, 0.8701, 0.3241], ["O", "1a", 0.7046, 0.4323, 0.6882], ["O", "1a", 0.8162, 0.4997, 0.0265], ["O", "1a", 0.9033, 0.1824, 0.5485], ["O", "1a", 0.9672, 0.2226, 0.1701]], "relaxed_in": "r²SCAN+U (U = 1 eV on Cr and 1 eV on V)", "starting_structure": "a calculated one from the Materials Project"}, "values": {"filled_shells": {"Cr 3d": {"electrons_per_atom": 4.0, "centre_eV": -2.22, "lower_mark_eV": -6.0, "upper_mark_eV": -0.2}, "V 3d": {"electrons_per_atom": 2.9, "centre_eV": -3.78, "lower_mark_eV": -7.7, "upper_mark_eV": -0.4}, "P 3p": {"electrons_per_atom": 1.1, "centre_eV": -6.27, "lower_mark_eV": -9.5, "upper_mark_eV": -3.0}, "O 2p": {"electrons_per_atom": 5.0, "centre_eV": -3.92, "lower_mark_eV": -7.7, "upper_mark_eV": -1.5}}, "shares_within_0.3_eV_of_the_valence_band_top_percent": {"Cr 3d": 44, "O 2p": 43, "V 3d": 8, "P 3p": 1, "the rest": 3}, "shares_within_0.3_eV_of_the_conduction_band_bottom_percent": {"V 3d": 75, "O 2p": 20, "P 3p": 2, "the rest": 2}, "shares_of_the_highest_filled_state_percent": {"Cr 3d": 48, "O 2p": 47, "V 3d": 1, "P 3p": 1, "the rest": 3}, "shares_of_the_lowest_empty_state_percent": {"V 3d": 79, "O 2p": 16, "P 3p": 2, "the rest": 3}, "other_spins_edge_below_the_valence_band_top_eV": 0.87, "other_spins_edge_above_the_conduction_band_bottom_eV": 0.87, "top_and_bottom_have_opposite_spins": false}, "ground_state": {"method": "r²SCAN+U", "program": "our DFT code", "energy_above_hull_meV_per_atom": 7, "magnetic_order": "ferromagnetic"}, "notes_on_the_results": {"notes": ["The remaining notes are on the crystal's structure and ground state.", "The electrons with a U may settle in several states, and this is the lowest that a search found in this cell."]}, "run_times": {"this_property": ["Our DFT code, r²SCAN+U single point with density of states (21 atoms, 96 k-points, 756-point k-mesh for the density of states, spin-polarised): 3.9 min on 16 vCPUs (AMD EPYC)."]}}